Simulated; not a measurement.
{"film": "Co", "face": "Co(0001)", "precursor": "Co(CH2CHCH2)(CO)3", "co_reactants": ["CH3CH(CH3)OH"], "about": "A calculated cycle of thermal atomic layer deposition (ALD), in growth on one face of the film itself, so it says nothing of nucleation on another material. Its values are calculated, and use a measurement only where they say so. The precursor and the process may never have been tried, and volatility wasn't calculated. * marks an adsorbed species, (g) a gas and (s) a solid. Formulas show which atoms are joined, and no multiple bonds.", "caveat": "In rev-vdW-DF2's tests of this slab with Cl, CO and an adatom, a finer k-mesh than the energies' moved an energy of adsorption by up to 0.02 eV (1.2%), a wider cell (where the site was the same) by 0.01 eV (0.7%), and more held layers by 0.02 eV (0.9%), where the percentages are of those energies' mean size. r²SCAN+rVV10 makes the clean slab a stronger magnet than rev-vdW-DF2 does (1.80 μB an atom against 1.67), and can stand apart on it: counted from CH₄ and H₂, it puts a C atom 0.67 eV higher, against at most 0.13 on the pure metals without spin.", "series": ["Thermal ALD on Co(0001) with CH3CH(CH3)OH, in which the metal's precursor changes", "Thermal ALD on Co(0001) from Co(CH2CHCH2)(CO)3, in which the co-reactant changes", "Thermal ALD from Co(CH2CHCH2)(CO)3 and CH3CH(CH3)OH, in which the film or its face changes"], "conditions": "Co(CH2CHCH2)(CO)3 at 10 Pa for 2 s, then CH3CH(CH3)OH at 100 Pa for 10 s, each followed by 5 s in vacuum.", "method": {"slab": "The slab was cut from the crystal at rev-vdW-DF2's lattice (a = 2.478, c = 4.003 Å), and is 6.0 Å thick, with its lowest 50% of atoms held. It's a magnet in rev-vdW-DF2, with up to 1.7 μB on an atom, and the learned potentials that proposed its structures take no spin.", "dft": "Plane-wave PAW DFT in our DFT code. Each adsorbed fragment and each step was calculated alone on a slab about 11 to 14 Å wide. Learned potentials proposed poses and paths, and rev-vdW-DF2 gave the structures and the adsorbates' harmonic vibrations. r²SCAN+rVV10, optB88-vdW and RPBE are single points on those. optB88-vdW is close kin to rev-vdW-DF2, so their agreement shows little. RPBE has no dispersion, and can leave a molecule unbound on those structures, which acts as a false barrier to its landing, so its kinetics means little for bulky precursors.", "network": "The steps were listed by rule: the loss of each ligand, the scissions of small fragments, chosen transfers of H and of ligands, and the ways to volatile products. A step outside that list may be faster. A metal complex or silane that any of our cycles doses is taken only in the pose in which it lands, even where a step makes it on the face. Some have a form that is lower by 0.2 to about 2 eV, so such a step can be far too slow. A larger ligand breaks down only by the one or two routes that a rough search with the learned potential PET-MAD found easiest, and takes H in one order. That choice matters: for one Ru precursor, adding other cycles' carbon fragments cut the growth 7 to 600 times, and the precursor's own deposition thousands of times.", "rates": "Harmonic transition-state theory, on the adsorbates' own modes less a saddle's lowest, with those under 50 cm⁻¹ raised to that, and ideal gases with their full entropy. There's no tunnelling, and equivalent paths count once. Diffusion and a molecule's landing in its adsorbed state are assumed to have no barrier. An atom joins or leaves a solid, with no barrier, as a bare adatom. On a flat face a lone one usually lies well above the solid, so the last ligand may leave more easily at a real step or island. A metal atom can also do so with one of the face's O, as at a kink, and in a further run with one halogen. Either can give etching, which may or may not be real. Where DFT's layers of a compound film's own elements, or of Al or Zn, gather into islands, atoms also pass straight between those and the solids, which can speed etching as well as growth, though a step's values are a lone adatom's. Other atoms first have to leave theirs.", "simulation": "Our own mean-field rate equations, with 15 sites a nm² and nothing fitted to measurements, ran from the clean face for up to 100 cycles. Residues can go on building up for thousands, so even a growth that isn't marked as still changing may later fall, or stop. By-products never return, one with a metal, Si or B but no C or H leaves no faster than its vapour pressure in that functional allows (where it isn't also a reactant, and the calculated solids and 100 Pa of O2 can make it up; RPBE's is often many powers of ten above the others', and can give false etching), and the face keeps its structure. In a cycle, residues stay on top and block the face, and a solid that their chemical potentials favour is only noted. The precursor was also run by itself, on the steps that all its cycles on this face share, and once more with its metal's carbides, nitrides, oxides and phosphides free to grow and one atomic layer of the film within reach. Any carbon of its own can also become graphite, with no barrier, in a third such run, and in no other. In those three its own O, and its N except on a nitride, are crowded as its other fragments are. No other solid has a surface of its own, so the model can miss the growth of an oxide that ends a real window. The cycles ended sooner only where they repeated exactly, or were very slow to integrate. Any others are marked as still changing if their deposit varied by over 5% plus 0.005 atoms a nm² in the last 30, unless they swing. A swing's mean can depend on the time steps. Bare foreign adatoms that are under 1e-20 a site name no solid, unless the face also holds islands of them, or bare carbon chains.", "crowding": "A fragment's binding weakens as in DFT's layers of it, or of one with the same two or more atoms other than H, and steeply beyond the densest, which a small cell can make too sharp for a large ligand. Any other, and NH3, is raised by the layer's spreading pressure times its van der Waals footprint, and if it's volatile by at most its binding. Any attraction in DFT's layers is left out, unless single atoms gather into islands. A gas with a calculated vapour pressure counts as volatile above 1e-4 Pa, a sharp switch that can itself start or stop the growth. Only this cycle's own layers lend their curves, so another cycle on this face may crowd the same fragment differently. A molecule that may lie on top of the layer takes almost no room, so one that evaporates slowly can pile up past a layer. A metal complex's saddle is raised as its reactants are, and any other by the mean of its two sides. There are no hydrogen bonds between unlike species, so NH3 and H2O are hindered too much. In 5678 of our rev-vdW-DF2 calculations of a fragment or a saddle in a layer of another, made after this rule was chosen, the mean rise was 0.52 eV, and 0.80 eV by this rule, whose mean error was 0.50 eV (77% of the rises' mean size). 40% of those layers were of O, CO, Cl or F, and 75% on pure metals. A full layer can jam, since a step's products need their whole size in it, which can give a false lack of growth. Growth can be very sensitive to those sizes: making one residue 7% smaller cut one cycle's a hundredfold, and giving fragments that differ only in H their own sizes, in place of one, moved some onsets by over 200 K, in several functionals alike. The model also assumes that H crowds only H, that bare metal atoms crowd only each other, that a co-reactant's own O, N, halogen, Si, B, Al or Zn species crowd only each other (but for O beside a halide or oxide precursor), and that all the rest crowd each other. In DFT's layers those groups do crowd each other. The assumption stands in for a real layer's defects and for reactions on top of it, so the groups' amounts can add up to more than a real face holds. One further run has a single group. Where a layer was calculated in two cells, and its lone fragment binds more strongly in the wider one than in the narrower, that gain is left out, as is any smaller repulsion."}, "checks_against_measurements": ["This model missed our pass mark against published processes (70% of each outcome right, and temperatures within 50 K, better than guessing their median and 75% in order). So did an earlier version, whose cases guided its changes. It ran at its own doses, on flat faces, and is fitted to no case, but wasn't built blind to any. Growth counted, self-limited or not, at any temperature that the paper tried, unless one foreign solid stayed favoured. The figures are rev-vdW-DF2's. Its new cases are too few for a pass. Of 6 processes that grew the metal, it grew it in 3, but all of those are just old cases with one more dose. In 6 that grew an oxide or a nitride, it grew no metal, but nothing else either. For 7 precursors, its temperatures of decomposition were a mean 219 K from the published ones (42% of the absolute temperature; +162 K with its sign), or 120 K (23%; +40 K) if their carbon can become graphite, against 85 K for guessing their median. Many of the published ones are only upper bounds, and one is disputed. On the old cases, which are no test of the changes, it grew the metal in 19 of the 24 that did (RPBE in 4, and rev-vdW-DF2 in 2 if every adsorbate crowds every other), and wrongly in 3 of the 11 that didn't. It was off by 78 K (16%; +58 K) in 18 lowest reported temperatures of growth, against 47 K for guessing, and by 267 K (50%; +255 K) in 8 of decomposition, or 126 K (24%; +37 K) with graphite, against 86 K. Temperatures outside 50 to 650 °C count as those ends, and without graphite 9 of the 15 precursors didn't decompose below 650 °C. Most of the processes that grew the metal burn the ligands of Ru, Rh or Ir, and none confirms the model's growth from a chloride, or of a silicide or an aluminide.", "The model also missed our pass mark on published processes for Co, Cu, Ni, Pt, W and four nitrides, with no silicide or aluminide among them. They were listed beforehand, but the model was then changed after runs on closely related cycles, and a few weren't calculated. In rev-vdW-DF2 it grew the metal in 13 of 15 that did (7 if every adsorbate crowds every other, and 4 in RPBE), though two of those were only a Cu precursor's own decomposition. The count stayed at 13 until more of nitrogen's steps were added, which made it 14, but that came after these results had been seen, so the gain is no test. It grew the metal in just 2 of 12 more that had been set aside as poorer tests. It grew a conducting nitride in 2 of 10 that did, and only from 450 °C. Of 28 that gave an oxide, another nitride or nothing, it wrongly grew the conductor in 11 (4 with that crowding), and nothing in 14. With O₂ or O₃ as the only co-reactant, all 12 processes of Co, Cu, Ni and W really gave oxides, but it gave the metal in 7. It was off by a mean 122 K (23% of the absolute temperature; +89 K with its sign) in 11 lowest reported temperatures of growth, most of all on the nitrides, against 79 K for guessing their median. In 11 temperatures of decomposition, many only bounds and none on Cu or Ni, it was off by 264 K (51%; +264 K), or 135 K (26%; +84 K) with graphite, against 66 K. Those figures count as 650 °C the 2 that didn't grow below that, and the 7 that didn't decompose (1 with graphite).", "Against the tabulated enthalpies of 26 whole reactions of 12 precursors (halides, carbonyls and RuO₄), for each molecule of precursor, the mean absolute error was 1.57 eV (47% of the mean size) in rev-vdW-DF2, 1.59 (47%) in r²SCAN+rVV10, 1.94 (57%) in optB88-vdW and 1.76 (52%) in RPBE. Every one was too far uphill in every method, so the methods' spread doesn't show this error. VASP repeated three of them in all but RPBE, and was a further 0.05 to 0.36 eV uphill (2% to 13% of the error). In rev-vdW-DF2, 93 differences between them of over 0.3 eV (5.1 on average) were 15% off, and 95% had the right sign. So rev-vdW-DF2 missed our pass mark (0.5 eV and 15%). For 3 that burn two precursors' ligands, the mean absolute error was 5.53 eV (8.9% of the mean size) in rev-vdW-DF2, 4.46 (7.1%) in r²SCAN+rVV10, 5.67 (9.1%) in optB88-vdW and 4.88 (7.8%) in RPBE. So rev-vdW-DF2 missed our pass mark (the same).", "Against 15 barriers of small molecules on Ru, Rh, Ir and NiAl, derived from measurements (three are those of functionals that match molecular beams, one of them RPBE), the mean absolute error was 0.41 eV (46% of the mean size) in rev-vdW-DF2, 0.50 (55%) in r²SCAN+rVV10, 0.35 (39%) in optB88-vdW and 0.16 (18%) in RPBE. On average rev-vdW-DF2 put the 7 from the gas 0.56 eV (77%) too low, the 5 splittings on the surface 0.29 eV (31%) too low and the 3 recombinations 0.28 eV (22%) too high. In rev-vdW-DF2, 29 differences between them of over 0.2 eV (0.87 on average) were 58% off, and 86% had the right sign. So rev-vdW-DF2 missed our pass mark (0.2 eV and 25%, with differences under 50% off and 85% right in sign). RPBE met it. Trends between faces are barely tested. No measured case had a halogen, a precursor or a large ligand, or was on Mo or a silicide.", "Against 9 binding energies of H, O and small molecules on Ru, Rh and Ir, derived from measurements, the mean absolute error was 0.33 eV (29% of the mean size) in rev-vdW-DF2, 0.49 (43%) in r²SCAN+rVV10, 0.33 (29%) in optB88-vdW and 0.29 (25%) in RPBE. In rev-vdW-DF2, all of them were too strong. RPBE's error is mostly that of NH₃ and two alkanes, which it binds too weakly or not at all. In rev-vdW-DF2, 7 differences between them of over 0.2 eV (0.61 on average) were 25% off, and 100% had the right sign. So rev-vdW-DF2 missed our pass mark (0.2 eV and 25%, with differences under 50% off and 85% right in sign). Trends between faces are barely tested. No measured case had a halogen, a precursor or a large ligand, or was on Mo or a compound."], "this_network": {"fragments": 67, "steps": {"with a saddle": 97, "with no saddle on their lowest proposed path": 3, "with an estimated top": 1}, "layers": 11}, "how_steps_are_given": "Each functional's list is the reaction energy and the barrier (electronic, in eV), and log10 of the rate constant per second at 200, 300 and 400 °C. All are for the bare face, and count from reactants that lie apart, so crowding changes them. A rate is the constant times each reactant's coverage, and a landing's is for one site at its dose's pressure. The bonds and the prefactor are rev-vdW-DF2's, and the prefactor goes with the electronic barrier at 300 °C. The lists of fastest steps rank only scissions, chosen transfers and desorption, and not additions or most other reverse steps, which may be faster.", "cycle": {"simulation": "rev-vdW-DF2's at 400 °C", "outcome": "no growth of Co, with solid C favoured", "route": "A closed route for one unit of film, which doesn't run at any useful rate. It's pieced together from the commonest steps in any of that simulation's cycles, with a preference for taking up a co-reactant and for ordinary by-products.", "net": {"reaction": "Co(CH2CHCH2)(CO)3(g) + 1/2 CH3CH(CH3)OH(g) → Co(s) + 1/2 CH3C(CH3)O(g) + 3/2 CH2CCH2(g) + 3/2 CO2(g)", "electronic energy, and free energy at 200, 300 and 400 °C with each gas at 1 bar, in eV": {"rev-vdW-DF2": [1.35, -0.11, -0.39, -0.65], "r²SCAN+rVV10": [1.29, -0.17, -0.44, -0.71], "optB88-vdW": [1.39, -0.08, -0.35, -0.62], "RPBE": [0.97, -0.5, -0.77, -1.04]}, "by_other_methods": {"about": "Enthalpy at 298 K, partly from measurement. The gases and the solid's free atoms are in each method, in Gaussians, with rev-vdW-DF2's vibrations. The atoms condense by their elements' measured enthalpies of sublimation (CRC Handbook, 2000), and a compound forms from its elements in rev-vdW-DF2. It has no spin–orbit coupling, whose lowering of a heavy atom would put deposition further downhill. No rate or simulation uses it. Against the tabulated enthalpies of 12 reductions of gaseous halides and oxides by H₂, the mean absolute error was 0.46 eV (20% of the mean size) in ωB97M-V, 0.55 (23%) in ωB97M(2) and 0.35 (15%) in CCSD(T). So ωB97M-V missed our pass mark (0.5 eV and 15%). On the 26 reactions by which the slabs' methods were checked, the mean absolute error was 0.72 eV (21% of the mean size) in ωB97M-V, 0.85 (25%) in ωB97M(2) and 0.32 (9.4%) in CCSD(T). On the 3 that burn ligands, the mean absolute error was 1.68 eV (2.7% of the mean size) in ωB97M-V, 1.68 (2.7%) in ωB97M(2) and 0.32 (2.1%) in CCSD(T) (on the 1 that gave a value). No scored case had Rh or Ir. The double hybrid ωB97M(2) can break down on Ni and Co complexes: it gives 4.0 eV for Ni(CO)4 → Ni + 4 CO, over twice CCSD(T)'s 1.9. No scored case had Co.", "enthalpy_at_25_°C_eV": {"ωB97M(2)": 3.74}}}, "doses": [{"dose": "Co(CH2CHCH2)(CO)3", "sum": "Co(CH2CHCH2)(CO)3(g) + H* → Co(s) + 3/2 CH2CCH2(g) + 3/2 CO2(g)", "steps": [{"step": "Co(CH2CHCH2)(CO)3(g) → Co(CH2CHCH2)(CO)3*", "rev-vdW-DF2": [-2.64, 0.0, 3.8, 3.7, 3.7], "r²SCAN+rVV10": [-2.75, 0.0, 3.8, 3.7, 3.7], "optB88-vdW": [-2.46, 0.0, 3.8, 3.7, 3.7], "RPBE": [-0.22, 0.0, 0.7, 0.2, -0.1]}, {"step": "Co(CH2CHCH2)(CO)3* → Co(CH2CCH2)(CO)3* + H*, with no saddle by assumption", "note": "Many starts of Co(CH2CHCH2)(CO)3* fell apart as they relaxed on the learned potential PET-MAD, so the simulation lets it split and rejoin with no saddle, beside any path that has one. DFT didn't test that.", "reaction_energy_eV": {"rev-vdW-DF2": -0.31, "r²SCAN+rVV10": -0.22, "optB88-vdW": -0.15, "RPBE": 0.38}}, {"step": "Co(CH2CCH2)(CO)3* → Co(CH2CCH2)(CO)2* + CO*", "rev-vdW-DF2": [0.15, 11.8, 12.1, 12.2], "r²SCAN+rVV10": [0.06, 0.27, 10.5, 11.0, 11.3], "optB88-vdW": [-0.14, 0.14, 11.9, 12.1, 12.3], "RPBE": [-0.45, 0.03, 13.0, 13.0, 13.1], "bonds_at_the_saddle": "Co–O 2.70 Å", "log10_prefactor": 13.3}, {"step": "Co(CH2CCH2)(CO)2* → Co(CH2CCH2)(CO)* + CO*", "rev-vdW-DF2": [-0.26, 0.07, 12.2, 12.4, 12.5], "r²SCAN+rVV10": [-0.28, 0.06, 12.4, 12.5, 12.6], "optB88-vdW": [-0.28, 0.02, 12.8, 12.8, 12.9], "RPBE": [-0.43, 0.0, 13.0, 13.1, 13.1], "bonds_at_the_saddle": "Co–O 2.44 Å", "log10_prefactor": 13.0}, {"step": "Co(CH2CCH2)(CO)* → Co(CH2CCH2)* + CO*", "rev-vdW-DF2": [0.33, 0.49, 8.0, 9.0, 9.6], "r²SCAN+rVV10": [0.0, 0.41, 8.9, 9.7, 10.2], "optB88-vdW": [0.33, 0.44, 8.6, 9.4, 10.0], "RPBE": [0.21, 0.33, 9.7, 10.3, 10.8], "bonds_at_the_saddle": "Co–C 2.96 Å", "log10_prefactor": 13.3}, {"step": "Co(CH2CCH2)* → Co* + CH2CCH2*", "rev-vdW-DF2": [0.24, 0.43, 8.1, 9.0, 9.6], "r²SCAN+rVV10": [0.58, 0.69, 5.4, 6.7, 7.7], "optB88-vdW": [0.18, 0.37, 8.8, 9.5, 10.0], "RPBE": [0.12, 0.34, 9.2, 9.8, 10.3], "bonds_at_the_saddle": "Co–C 2.80 Å", "log10_prefactor": 12.8}, {"step": "CO* → C* + O*", "times": "3/2", "rev-vdW-DF2": [0.54, 2.28, -11.9, -7.7, -4.8], "r²SCAN+rVV10": [0.79, 2.39, -13.0, -8.7, -5.6], "optB88-vdW": [0.55, 2.31, -12.1, -7.9, -5.0], "RPBE": [0.97, 2.62, -15.5, -10.7, -7.3], "bonds_at_the_saddle": "C–O 1.80 Å", "log10_prefactor": 12.4}, {"step": "CO* + O* → CO2*", "times": "3/2", "rev-vdW-DF2": [1.2, 1.43, -2.2, 0.5, 2.4], "r²SCAN+rVV10": [1.07, 1.16, 0.7, 2.8, 4.4], "optB88-vdW": [1.15, 1.41, -2.0, 0.6, 2.5], "RPBE": [0.49, 1.3, -0.8, 1.6, 3.3], "bonds_at_the_saddle": "O–C 1.59 Å", "log10_prefactor": 13.0}, {"step": "CO2* → CO2(g)", "times": "3/2", "rev-vdW-DF2": [12.5, 12.6, 12.7], "r²SCAN+rVV10": [0.23, 0.23, 11.7, 12.0, 12.1], "optB88-vdW": [0.21, 0.21, 11.9, 12.1, 12.3], "RPBE": [-0.07, 0.0, 13.0, 13.1, 13.1], "log10_prefactor": 14.0}, {"step": "C* + H* → CH*", "times": "1/2", "rev-vdW-DF2": [-0.28, 0.75, 5.6, 7.0, 8.0], "r²SCAN+rVV10": [-0.4, 0.82, 4.9, 6.4, 7.5], "optB88-vdW": [-0.33, 0.76, 5.5, 7.0, 8.0], "RPBE": [-0.44, 0.75, 5.6, 7.0, 8.0], "bonds_at_the_saddle": "C–H 1.66 Å", "log10_prefactor": 13.7}, {"step": "2 C* → C2*", "times": "1/2", "rev-vdW-DF2": [-0.29, 1.16, 1.1, 3.2, 4.8], "r²SCAN+rVV10": [-1.29, 0.87, 4.3, 5.9, 7.0], "optB88-vdW": [-0.31, 1.18, 0.9, 3.1, 4.6], "RPBE": [-0.58, 1.06, 2.2, 4.2, 5.5], "bonds_at_the_saddle": "C–C 1.90 Å", "log10_prefactor": 13.5}, {"step": "C2* + H* → CHC*", "times": "1/2", "rev-vdW-DF2": [-0.48, 0.74, 5.9, 7.3, 8.3], "r²SCAN+rVV10": [-0.34, 0.94, 3.8, 5.6, 6.8], "optB88-vdW": [-0.49, 0.76, 5.7, 7.1, 8.1], "RPBE": [-0.53, 0.78, 5.5, 7.0, 8.0], "bonds_at_the_saddle": "C–H 1.69 Å", "log10_prefactor": 13.9}, {"step": "CHC* + H* → CH2C*", "times": "1/2", "rev-vdW-DF2": [0.21, 0.86, 4.0, 5.7, 6.8], "r²SCAN+rVV10": [0.42, 0.95, 3.1, 4.8, 6.1], "optB88-vdW": [0.1, 0.89, 3.8, 5.5, 6.6], "RPBE": [0.03, 0.87, 3.9, 5.6, 6.7], "bonds_at_the_saddle": "C–H 1.37 Å", "log10_prefactor": 13.2}, {"step": "CH2C* + CH* → CH2CCH*", "times": "1/2", "rev-vdW-DF2": [-0.31, 0.73, 5.1, 6.5, 7.5], "r²SCAN+rVV10": [-0.77, 0.57, 6.8, 7.9, 8.6], "optB88-vdW": [-0.26, 0.77, 4.7, 6.1, 7.2], "RPBE": [-0.36, 0.73, 5.2, 6.5, 7.5], "bonds_at_the_saddle": "C–C 1.85 Å", "log10_prefactor": 12.9}, {"step": "CH2CCH* + H* → CH2CCH2*", "times": "1/2", "rev-vdW-DF2": [0.73, 0.97, 2.3, 4.2, 5.5], "r²SCAN+rVV10": [0.8, 0.99, 2.1, 4.0, 5.3], "optB88-vdW": [0.64, 0.97, 2.3, 4.2, 5.5], "RPBE": [0.64, 0.93, 2.7, 4.5, 5.8], "bonds_at_the_saddle": "C–H 1.21 Å", "log10_prefactor": 12.7}, {"step": "CH2CCH2* → CH2CCH2(g)", "times": "3/2", "rev-vdW-DF2": [1.8, 1.8, -1.7, 1.6, 3.9], "r²SCAN+rVV10": [1.82, 1.82, -1.9, 1.4, 3.8], "optB88-vdW": [1.66, 1.66, -0.2, 2.8, 4.9], "RPBE": [0.64, 0.64, 10.8, 11.9, 12.6], "log10_prefactor": 17.5}, {"step": "Co* → Co(s)", "reaction_energy_eV": {"rev-vdW-DF2": -1.03, "r²SCAN+rVV10": -0.95, "optB88-vdW": -0.98, "RPBE": -0.94}}]}, {"dose": "CH3CH(CH3)OH", "sum": "1/2 CH3CH(CH3)OH(g) → 1/2 CH3C(CH3)O(g) + H*", "steps": [{"step": "CH3CH(CH3)OH(g) → CH3CH(CH3)OH*", "times": "1/2", "rev-vdW-DF2": [-0.7, 0.0, 5.0, 5.0, 4.9], "r²SCAN+rVV10": [-0.85, 0.0, 5.0, 5.0, 4.9], "optB88-vdW": [-0.78, 0.0, 5.0, 5.0, 4.9], "RPBE": [0.08, 0.08, 0.0, 0.4, 0.7]}, {"step": "CH3CH(CH3)OH* → CH3CH(CH3)O* + H*", "times": "1/2", "rev-vdW-DF2": [-0.89, 0.73, 6.9, 8.0, 8.7], "r²SCAN+rVV10": [-1.15, 0.71, 7.1, 8.1, 8.9], "optB88-vdW": [-0.87, 0.78, 6.4, 7.6, 8.4], "RPBE": [-0.53, 0.96, 4.5, 6.0, 7.0], "bonds_at_the_saddle": "O–H 1.26 Å", "log10_prefactor": 14.4}, {"step": "CH3CH(CH3)O* → CH3C(CH3)O* + H*", "times": "1/2", "rev-vdW-DF2": [0.31, 0.87, 5.4, 6.7, 7.7], "r²SCAN+rVV10": [0.34, 0.99, 4.1, 5.6, 6.7], "optB88-vdW": [0.4, 0.98, 4.2, 5.8, 6.9], "RPBE": [0.58, 1.12, 2.7, 4.5, 5.8], "bonds_at_the_saddle": "C–H 1.57 Å", "log10_prefactor": 14.3}, {"step": "CH3C(CH3)O* → CH3C(CH3)O(g)", "times": "1/2", "rev-vdW-DF2": [0.92, 0.92, 9.0, 10.6, 11.7], "r²SCAN+rVV10": [1.22, 1.22, 5.8, 7.9, 9.4], "optB88-vdW": [0.93, 0.93, 8.8, 10.5, 11.6], "RPBE": [-0.34, 0.0, 13.0, 13.1, 13.1], "log10_prefactor": 18.7}]}]}, "competing_reactions": {"fastest_steps_of_each_reactant_and_ligand": {"Co(CH2CHCH2)(CO)3*": [{"step": "Co(CH2CHCH2)(CO)3* → Co(CH2CCH2)(CO)3* + H*, with no saddle by assumption", "values": "as above"}, {"step": "Co(CH2CHCH2)(CO)3* → Co(CO)3* + CH2CHCH2*", "rev-vdW-DF2": [-0.56, 0.27, 10.9, 11.4, 11.7], "r²SCAN+rVV10": [-0.93, 0.14, 12.3, 12.5, 12.6], "optB88-vdW": [-0.45, 0.27, 11.0, 11.4, 11.7], "RPBE": [-0.43, 0.2, 11.7, 12.0, 12.2], "bonds_at_the_saddle": "Co–C 2.49 Å", "log10_prefactor": 13.7}, {"step": "Co(CH2CHCH2)(CO)3* → Co(CH2CHCH2)(CO)2* + CO*", "rev-vdW-DF2": [-0.52, 10.9, 11.2, 11.4], "r²SCAN+rVV10": [-0.36, 0.26, 9.8, 10.3, 10.6], "optB88-vdW": [-0.48, 11.1, 11.4, 11.6], "RPBE": [-0.55, 11.1, 11.3, 11.5], "bonds_at_the_saddle": "Co–O 2.21 Å", "log10_prefactor": 12.5}, {"step": "Co(CH2CHCH2)(CO)3* → Co(CH2CHCH2)(CO)3(g)", "rev-vdW-DF2": [2.64, 2.64, -9.7, -4.7, -1.2], "r²SCAN+rVV10": [2.75, 2.75, -10.8, -5.7, -2.0], "optB88-vdW": [2.46, 2.46, -7.7, -3.1, 0.1], "RPBE": [0.22, 0.22, 13.0, 13.1, 13.1], "log10_prefactor": 18.5}], "CH3CH(CH3)OH*": [{"step": "CH3CH(CH3)OH* → CH3CH(CH3)OH(g)", "rev-vdW-DF2": [0.7, 0.7, 9.6, 10.7, 11.5], "r²SCAN+rVV10": [0.85, 0.85, 8.1, 9.5, 10.4], "optB88-vdW": [0.78, 0.78, 8.8, 10.1, 10.9], "RPBE": [-0.08, 0.0, 13.0, 13.1, 13.1], "log10_prefactor": 16.9}, {"step": "CH3CH(CH3)OH* → CH3CH(CH3)O* + H*", "values": "as above"}, {"step": "CH3CH(CH3)OH* → CH3CH(CH2)OH* + H*", "rev-vdW-DF2": [0.11, 0.86, 4.4, 5.7, 6.7], "r²SCAN+rVV10": [0.01, 0.95, 3.4, 4.9, 6.0], "optB88-vdW": [0.23, 0.96, 3.3, 4.8, 5.9], "RPBE": [0.54, 1.17, 1.0, 3.0, 4.3], "bonds_at_the_saddle": "C–H 1.54 Å", "log10_prefactor": 13.2}], "CH2CHCH2*": [{"step": "CH2CHCH2* → CH2CHCH* + H*", "rev-vdW-DF2": [0.0, 0.5, 9.0, 9.7, 10.2], "r²SCAN+rVV10": [0.09, 0.7, 6.8, 7.9, 8.7], "optB88-vdW": [0.04, 0.55, 8.4, 9.2, 9.8], "RPBE": [0.08, 0.61, 7.8, 8.7, 9.4], "bonds_at_the_saddle": "C–H 1.69 Å", "log10_prefactor": 14.1}], "CO*": [{"step": "CO* → CO(g)", "rev-vdW-DF2": [1.79, 1.79, -2.8, 0.4, 2.6], "r²SCAN+rVV10": [1.69, 1.69, -1.8, 1.2, 3.3], "optB88-vdW": [1.71, 1.71, -2.0, 1.0, 3.2], "RPBE": [1.22, 1.22, 3.2, 5.3, 6.8], "log10_prefactor": 16.1}, {"step": "CO* → C* + O*", "values": "as above"}]}, "the_precursor_alone": {"about": "One dose and purge of the precursor on the clean face at 400 °C, in rev-vdW-DF2's simulation.", "gases_given_off_less_taken_up_per_nm2": {"CO(g)": 33, "H2(g)": 15, "Co(CH2CHCH2)(CO)3(g)": -11, "CH2CCH2(g)": 6.3, "C2H2(g)": 0.0054}, "left_on_each_nm2": {"C*": 14}, "one_of_its_routes": "Co(CH2CHCH2)(CO)3(g) → Co(s) + CH2CCH2(g) + 3 CO(g) + 1/2 H2(g)", "steps": [{"step": "Co(CH2CHCH2)(CO)3(g) → Co(CH2CHCH2)(CO)3*", "values": "as above"}, {"step": "Co(CH2CHCH2)(CO)3* → Co(CH2CCH2)(CO)3* + H*, with no saddle by assumption", "values": "as above"}, {"step": "Co(CH2CCH2)(CO)3* → Co(CH2CCH2)(CO)2* + CO*", "values": "as above"}, {"step": "Co(CH2CCH2)(CO)2* → Co(CH2CCH2)(CO)* + CO*", "values": "as above"}, {"step": "Co(CH2CCH2)(CO)* → Co(CH2CCH2)* + CO*", "values": "as above"}, {"step": "Co(CH2CCH2)* → Co* + CH2CCH2*", "values": "as above"}, {"step": "CH2CCH2* → CH2CCH2(g)", "values": "as above"}, {"step": "CO* → CO(g)", "times": "3", "values": "as above"}, {"step": "2 H* → H2*, with no saddle by assumption", "times": "1/2", "note": "Many starts of H2* fell apart as they relaxed on the learned potential PET-MAD, so the simulation lets it split and rejoin with no saddle, beside any path that has one. DFT didn't test that.", "reaction_energy_eV": {"rev-vdW-DF2": 0.81, "r²SCAN+rVV10": 0.94, "optB88-vdW": 0.78, "RPBE": 0.78}}, {"step": "H2* → H2(g)", "times": "1/2", "rev-vdW-DF2": [0.29, 0.29, 11.6, 12.0, 12.3], "r²SCAN+rVV10": [0.34, 0.34, 11.0, 11.6, 11.9], "optB88-vdW": [0.22, 0.22, 12.4, 12.7, 12.9], "RPBE": [0.02, 0.02, 13.0, 13.1, 13.1], "log10_prefactor": 14.6}, {"step": "Co* → Co(s)", "values": "as above"}]}, "by_thermodynamics": {"about": "Each reactant's most favourable overall reaction by itself or with the film, whatever its rate, among the calculated solids and this network's gases, by rev-vdW-DF2's free energy at 300 °C.", "Co(CH2CHCH2)(CO)3": {"reaction": "Co(CH2CHCH2)(CO)3(g) → Co(s) + 13/4 C(s) + 3/2 CO2(g) + 5/4 CH4(g)", "electronic energy, and free energy at 200, 300 and 400 °C with each gas at 1 bar, in eV": {"rev-vdW-DF2": [-2.87, -3.62, -3.77, -3.91], "r²SCAN+rVV10": [-3.17, -3.92, -4.06, -4.2], "optB88-vdW": [-2.8, -3.55, -3.69, -3.83], "RPBE": [-2.43, -3.18, -3.33, -3.47]}, "agreement": "The functionals agree on the sign at 300 °C, where they differ by up to 0.73 eV, or 20% of its mean size."}, "CH3CH(CH3)OH": {"reaction": "CH3CH(CH3)OH(g) → 1/2 C(s) + 1/2 CO2(g) + 2 CH4(g)", "electronic energy, and free energy at 200, 300 and 400 °C with each gas at 1 bar, in eV": {"rev-vdW-DF2": [-0.65, -1.7, -1.89, -2.07], "r²SCAN+rVV10": [-0.63, -1.68, -1.87, -2.05], "optB88-vdW": [-0.7, -1.75, -1.94, -2.12], "RPBE": [-0.94, -1.99, -2.18, -2.36]}, "agreement": "The functionals agree on the sign at 300 °C, where they differ by up to 0.31 eV, or 16% of its mean size."}}, "decomposition_in_the_gas": {"method": "Single points in Gaussian bases in our DFT code, on PBE0-D3(BJ) structures, for the single steps that a search with the learned potential OrbMol-v2 found likeliest. Saddles have transition-state theory's rates, and bonds that break without one a ceiling, from rejoining at every collision. The rates are for 10 Pa of the vapour in 100 Pa of N2, and are forward ones alone, so less is lost where the products rejoin. Surfaces, chains and routes of several steps aren't counted, and can be far faster. Against 5 measured rates of silanes' and aluminium alkyls' eliminations at high pressure, the rates were off by a mean factor of 18.1 in ωB97M-V, 19.8 in PBE0-D3(BJ) and 86.0 in r²SCAN-D4. As free-energy barriers, in ωB97M-V, 8 differences between them of over 0.2 eV (0.68 on average) were 29% off, and 100% had the right sign. So ωB97M-V missed our pass mark (tenfold, with differences under 50% off and 85% right in sign). No transition metal's rate was checked, nor the slowing at low pressure. These rates aren't in the simulation.", "Co(CH2CHCH2)(CO)3": {"fastest_at_400_°C": "Co(CH2CHCH2)(CO)3 → Co(CH2CHCH2)(CO)2 + CO", "log10 of a ceiling on the calculated channels' forward rate per second at 200, 300 and 400 °C": {"ωB97M-V": [5.6, 6.3, 6.6], "PBE0-D3(BJ)": [4.8, 5.8, 6.3], "r²SCAN-D4": [3.1, 4.9, 5.8], "ωB97M(2)": [0.8, 3.6, 5.1], "CCSD(T)": [4.6, 5.7, 6.3]}}, "CH3CH(CH3)OH": {"fastest_at_400_°C": "CH3CH(CH3)OH → CH3CHCH2 + H2O", "log10 of the calculated channels' forward rate per second at 200, 300 and 400 °C": {"ωB97M-V": [-16.1, -10.9, -7.3], "PBE0-D3(BJ)": [-15.7, -10.5, -6.9], "r²SCAN-D4": [-14.0, -9.2, -5.6], "ωB97M(2)": [-16.6, -11.3, -7.6], "CCSD(T)": [-16.9, -11.6, -7.8]}}}}, "simulated_growth": {"about": "Simulated every 25 °C. Growth is the metal's atoms a nm² in the last cycle, and counts from 0.15. It's unlimited, as in chemical vapour deposition, if it's over 30 or if a dose of the precursor by itself still deposits over a quarter as much after 200 to 1,900 s of it, on the shared steps, which lack any traps or routes that this cycle's add. That deposit may then still be changing, by tenfold or more. What one reactant deposits otherwise is named at about that share, and etching is a net loss of the metal. Such rates assume an endless supply of gas. Self-limited growth needn't be saturated, since the cycle may clear the residues that stop a reactant by itself. A window is where growth is self-limited, the metal's share of the deposit is within 9 at.% of the film's, the precursor doesn't go on depositing with its residues, and no foreign solid is named. One is named only if it's favoured at the end of every dose (in unlimited growth, of the precursor's), among the elements and the incomplete set of compounds, nearly all binary, that were calculated. The face also has to hold over one atom a nm² of each of its foreign elements, even if only in whole ligands, so a solid may be favoured within a window too. Of several, the one that gains most for each of its atoms is named, though another may be more stable. All four functionals put every checked deposition from a halide, a carbonyl or RuO4 too far uphill, by about half of its enthalpy's mean size, so a lack of growth, or etching, may be false even where they agree.", "doubt": "With no Hubbard U, rev-vdW-DF2 forms CoO from its elements with a static energy of -1.58 eV, 32% less in size than r²SCAN+rVV10's -2.33, so it may miss an oxide. The precursor's carbon has no sink in the model's main runs, so any that stays shuts the face, and limits the growth by assumption. A lack of deposition by the precursor alone, or a window's upper end, is therefore no sign that it's stable. In the other limit, if its carbon can also become graphite with no barrier, which may be too easy, the precursor alone first goes on depositing at 100 °C in rev-vdW-DF2. Only bare C atoms and chains become graphite, so any other fragments can jam the face, and delay that by over 100 K. Near or below the simulated amounts of C*, DFT's layers rebuild the face or react, so their saturation is unsure, and a real face may go on reacting.", "rev-vdW-DF2": {"outcomes": {"50 to 650 °C": "no growth of Co, with solid C favoured"}, "°C": [100, 150, 200, 250, 300, 350, 400], "Co in a cycle": [0, 0, 0, 0, 0, 0, 0], "Co from the precursor alone, with no sink for its carbon": [0, 0, 0, 0, 0, 0, 0], "Co from the precursor alone, if its residues can form solids, and its carbon graphite, with no barrier": [0.38, 13, 200, 3300, 31000, 150000, 150000], "C left in broken ligands by its first dose": [7.3, 14, 14, 14, 14, 14, 14], "at_400_°C_where_the_cycles_give_no_growth": {"left_on_each_nm2": {"C*": 14}, "most_limiting_step": "None was found within a few cycles, but making C2H2* → C2H2(g) ten times faster both ways helps later. Over the last 20 of 200 more cycles the mean growth is 0.00073 with that haste, and 1e-05 without. No other step was followed so long."}}, "r²SCAN+rVV10": {"outcomes": {"50 to 175 °C": "no growth of Co, with solid C favoured", "200 °C": "unlimited growth, with solid C favoured", "225 to 650 °C": "unlimited growth, with solid C favoured; the precursor by itself deposits more if its residues can form Co3C (which is unstable to its elements at 300 °C, and so stands for an impure film)"}, "°C": [100, 150, 200, 250, 300, 350, 400], "Co in a cycle": [0, 0.035, 0.17, 0.7, 6.2, 14, 17], "Co from the precursor alone, with no sink for its carbon": [0, 0.021, 0.24, 2.0, 8.5, 14, 17], "the same if its residues can form solids": [0, 0.022, 0.29, 2.8, 12, 23, 30], "Co from the precursor alone, if its residues can form solids, and its carbon graphite, with no barrier": [0, 0.32, 8.5, 110, 1400, 13000, 80000], "C left in broken ligands by its first dose": [6.7, 10, 9.7, 9.7, 10, 10, 10], "at_175_°C_where_the_cycles_give_no_growth": {"left_on_each_nm2": {"C2H2*": 2.5, "CHC*": 1.6, "C*": 0.75, "C2*": 0.48}, "most_limiting_step": "C2H2* → C2H2(g), in the dose and purge of Co(CH2CHCH2)(CO)3. Its barrier on the bare face is 3.12 eV. Made ten times faster both ways, it raises the growth a few cycles later from 0.079 to 0.33, the most of 9 tried that pile up no residue. Over the last 20 of 200 more cycles the mean growth is 0.34 with that haste, and 0.078 without."}}, "optB88-vdW": {"outcomes": {"50 to 650 °C": "no growth of Co, with solid C favoured"}, "°C": [100, 150, 200, 250, 300, 350, 400], "Co in a cycle": [0, 0, 0, 0, 0, 0, 0], "Co from the precursor alone, with no sink for its carbon": [0, 0, 0, 0, 0, 0, 0], "Co from the precursor alone, if its residues can form solids, and its carbon graphite, with no barrier": [0.075, 11, 78, 1800, 26000, 160000, 150000], "still_changing_in_the_last_cycle": "50 to 75 °C", "C left in broken ligands by its first dose": [8.7, 15, 14, 14, 14, 14, 14], "at_400_°C_where_the_cycles_give_no_growth": {"left_on_each_nm2": {"C*": 14}, "most_limiting_step": "C2H2* → C2H2(g), in the dose and purge of Co(CH2CHCH2)(CO)3. Its barrier on the bare face is 2.76 eV. Made ten times faster both ways, it raises the growth a few cycles later from 0.00055 to 0.46, the most of 20 tried that pile up no residue. Over the last 20 of 200 more cycles the mean growth is 0.46 with that haste, and 0.00055 without."}}, "RPBE": {"outcomes": {"50 to 650 °C": "no growth of Co, with solid C favoured"}, "°C": [100, 150, 200, 250, 300, 350, 400], "Co in a cycle": [0.0054, 0.0064, 0.008, 0.01, 0.014, 0.019, 0.027], "Co from the precursor alone, with no sink for its carbon": [0.0054, 0.0064, 0.0079, 0.011, 0.014, 0.019, 0.027], "Co from the precursor alone, if its residues can form solids, and its carbon graphite, with no barrier": [0.0078, 0.72, 5.1, 5.6, 4.4, 3.6, 3.1], "C left in broken ligands by its first dose": [3.1, 3.5, 3.3, 3.3, 3.3, 3.2, 3.1], "at_400_°C_where_the_cycles_give_no_growth": {"left_on_each_nm2": {"C*": 4.3, "C2*": 2.5}, "most_limiting_step": "Co(CH2CHCH2)(CO)3* → Co(CH2CHCH2)(CO)2* + CO*, in the dose and purge of Co(CH2CHCH2)(CO)3. Its barrier on the bare face is 0.13 eV. Made ten times faster both ways, it raises the growth a few cycles later from 0.027 to 0.12, the most of 17 tried that pile up no residue. Over the last 20 of 200 more cycles the mean growth is 0.12 with that haste, and 0.026 without."}}, "rev-vdW-DF2, if every adsorbate crowds every other": {"50 to 450 °C": "no growth of Co, with solid C favoured", "475 to 525 °C": "no growth of Co, with solid C favoured; the precursor by itself deposits more if its residues can form Co3C (which is unstable to its elements at 300 °C, and so stands for an impure film)", "550 to 650 °C": "unlimited growth, with solid C favoured; the precursor by itself deposits more if its residues can form Co3C (which is unstable to its elements at 300 °C, and so stands for an impure film)"}}, "one_simulated_cycle": {"about": "Cycle 100 of rev-vdW-DF2's simulation at 400 °C, on each nm². Only the largest amounts are given.", "doses": [{"dose": "Co(CH2CHCH2)(CO)3", "gases_given_off_less_taken_up": {}, "left_after_its_purge": {"C*": 14}}, {"dose": "CH3CH(CH3)OH", "gases_given_off_less_taken_up": {}, "left_after_its_purge": {"C*": 14}}]}, "simulated_window_up_to_400_°C": {"rev-vdW-DF2": "none", "r²SCAN+rVV10": "none", "optB88-vdW": "none", "RPBE": "none", "agreement": "No functional has one.", "rev-vdW-DF2, if every adsorbate crowds every other": "none"}}